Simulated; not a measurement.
{"formula": "Ba2CmWO6", "space_group": "C2/m", "property": "refractive index and optical absorption", "method": {"name": "r²SCAN+U by independent particles, moved to HSE06's gap, without excitons, local fields, phonons or spin–orbit coupling", "program": "dft", "known_error": "We have no test on magnets, and in our tests on 54 other crystals with direct gaps over 1.2 eV, it missed the refractive index measured below the gap by 3% on average."}, "notes": ["Spin–orbit coupling, which is left out, may change the gap and this spectrum.", "The onsets share the error of HSE06's gap. We have no test on such magnets, and in our tests on four magnetic dioxides of actinides HSE06 missed the measured gap by 0.3 eV on average.", "The remaining notes are on the crystal's structure and ground state.", "Nearly all the compounds of Cm from which the hull is built are copies of like elements' compounds, so a missing competing phase is likelier than usual.", "The gap in r²SCAN+U may be too narrow, but a U on Mo or W can also open a gap in a crystal that is really a metal.", "The magnetic orders were compared without spin–orbit coupling, which is strong on W, and can change which is lowest.", "r²SCAN+U can choose the wrong magnetic order, or give one to a crystal that really has none.", "With a U, an order of the d orbitals can distort a crystal far more than it really does."], "caution": "Some of these results are doubtful; see the notes after them.", "structure": {"cell": {"a": 10.347, "b": 6.067, "c": 6.099, "beta": 125.71}, "sites": [["Ba", "4i", 0.2486, 0, 0.7424], ["Cm", "2a", 0, 0, 0], ["W", "2d", 0, 0.5, 0.5], ["O", "4i", 0.2751, 0, 0.2201], ["O", "8j", 0.03, 0.2651, 0.2977]], "relaxed_in": "r²SCAN+U (U = 3 eV on W)", "starting_structure": "a guess, made by putting other elements into another crystal's structure, with its cell estimated from like compounds, by learned potentials and a fit to DFT's volumes"}, "values": {"refractive_index_at_long_wavelengths": 2.25, "electronic_permittivity": 5.08, "refractive_index_at_589_nm": 2.41, "refractive_index_at_589_nm_by_polarisation": {"along b": 2.37, "at 13° from c": 2.38, "at 48° from a": 2.47}, "birefringence_at_long_wavelengths": 0.049, "birefringence_at_589_nm": 0.099, "abbe_number": null, "onset_of_direct_absorption_at_1_per_μm_eV": 2.31, "onset_above_band_gap_eV": 1.53, "onset_of_direct_absorption_at_10_per_μm_eV": 3.0, "direct_absorption_at_589_nm_per_μm": 0.11, "efficiency_of_an_ideal_solar_cell_0.5_μm_thick_by_direct_absorption_percent": 6.2}, "ground_state": {"method": "r²SCAN+U", "program": "dft", "energy_above_hull_meV_per_atom": 10, "magnetic_order": "antiferromagnetic"}, "notes_on_the_results": {"notes": ["Every transition is moved down by 0.15 eV, which makes the least direct gap 0.80 eV, as in HSE06. That is also its band gap, to within 0.02 eV.", "The transition across r²SCAN+U's least direct gap is forbidden or nearly so: its Kane energy 2|p|²/m is under 0.01 eV. No transition at that point up to 3.0 eV higher has a mean Kane energy of 1 eV.", "Direct absorption that is under 1 per μm, but can still matter in a thick piece, begins at the least direct gap of 0.80 eV.", "Some polarisation reaches 1 per μm at 2.29 eV, and at 2.44 eV all of them do, a spread of 0.14 eV. The first polarisation lies nearly perpendicular to the bc plane and the last at 6° from c, 90° apart.", "Up to 8 eV, the mean ε₂, smoothed by 0.1 eV, has peaks of 2.1 at 3.2 eV and 5.1 at 5.7 eV.", "Light of 589 nm lies above the direct gap, so the index there is the real part of a complex one, which we haven't tested and which can change fast with the wavelength. The mean index rises by 0.1404 from 656 to 486 nm, for an Abbe number of 10.0, which doesn't count, since the crystal absorbs at or near those wavelengths.", "Sunlight (AM1.5G) offers 55.4 mA/cm² above the band gap of 0.79 eV, of which a film 500 nm thick on a mirror, with no reflection at its front, absorbs 14.4. With only the radiative loss of a perfect absorber with that gap, a film's efficiency would be 6.2%.", "In a magnet one shift for all transitions is crude, and those within an ion's own shell, which colour many such crystals, are missing. With Cm, spin–orbit coupling could lower the edge by anything from almost nothing to about 1.2 eV, and no value from this spectrum is corrected for that. If p, d or f levels of Cm and W form a band edge, spin–orbit coupling mixes them, which can brighten a weak or forbidden transition, though not one that parity forbids, and can shrink the spread between polarisations. r²SCAN+U misplaces the f levels of Cm, so the transitions from or to them are unreliable.", "HSE06 can hold up moments and open a false gap in a compound of a 4d or 5d metal that is really a metal, as many ruthenates and molybdates are.", "The remaining notes are on the crystal's structure and ground state.", "The crystal's relaxation began in space group Fm-3m with 10 atoms in the primitive cell, and didn't keep that symmetry.", "The lowest calculated mixture of competing phases rests on the fitted energy of W, with which that metal's compounds are usually off by 0.1 eV for each of its atoms, and seldom by over 0.3. Alloys and other metal-rich compounds of W are left out in r²SCAN+U, and one of them might lower the mixture."]}, "run_times": {"this_property": ["HSE06 single point with band energies, 2 runs (20 atoms, 24 k-points, bands at 3 k-points, spin-polarised): 3.8 to 7.9 min each on 16 vCPUs.", "PBEsol+U single point, 2 runs (20 atoms, 8 k-points, spin-polarised): 26 to 30 s each on 4 vCPUs (Intel Xeon).", "PBEsol+U search for the lowest filling of the orbitals (20 atoms, 8 k-points, spin-polarised, light settings): 2.2 min on 4 vCPUs (Intel Xeon).", "r²SCAN+U single point with independent-particle optics, 2 runs (20 atoms, 126 k-points, spin-polarised): 99 s (1 k-point for the optics, 81 empty bands) and 24 min (119 empty bands, k·p interpolation between the k-points) on 16 vCPUs (Intel Xeon).", "Together these used 10 vCPU-hours."]}}